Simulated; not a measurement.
{"series": "Ions by the loss of Cl from InClIₙ, in the gas", "what_changes": "the number of I ligands, n", "about": "These values are gathered from the members' own records, and the series may have further members that aren't given here. A pair of members is compared in the methods that have both. The methods disagree on it if two put it in opposite orders, each by more than any stated margin, and it's otherwise too close to tell if one is within that margin. Signs are counted likewise. A percentage is null where the mean size is within the margin. Agreement between methods doesn't show that they're right.", "quantities": [{"quantity": "the threshold at 0 K of dissociative attachment, with the electron on what is lost, in eV", "methods_and_checks": ["A threshold is the least energy that an electron has to bring for the parts at rest, with no barrier or resonance calculated, and a negative one means that the step gives out energy. Single points in PySCF, in a triple-zeta basis with diffuse functions (quadruple zeta for CCSD(T)), on ωB97X-D3(BJ) structures, with a shared spin–orbit shift and, unless the value is vertical, zero-point energy. A member may never have been made. Each ion has the lowest form that any start reached. Other isomers weren't searched for, and may lie lower. Thresholds of attachment aren't checked against measurements."], "members": [{"member": "e⁻ + InClI → InI + Cl⁻", "ωB97M-V": -1.54, "PBE0-D3(BJ)": -1.43, "r²SCAN-D4": -1.36, "B2GP-PLYP-D3(BJ)": -1.59, "CCSD(T)": -1.57}, {"member": "e⁻ + InClI2 → InI2 + Cl⁻", "ωB97M-V": 0.05, "PBE0-D3(BJ)": 0.01, "r²SCAN-D4": -0.02, "B2GP-PLYP-D3(BJ)": 0.02, "CCSD(T)": 0.09}], "agreement": {"margin": 0.05, "all methods": {"on_each_member's_sign": {"agree": 1, "disagree": 0, "too_close_to_tell": 1}, "on_each_pair's_order": {"agree": 1, "disagree": 0}}, "PBE0-D3(BJ) against ωB97M-V": {"on_each_member's_sign": {"agree": 1, "disagree": 0, "too_close_to_tell": 1}, "on_each_pair's_order": {"agree": 1, "disagree": 0}, "mean_difference": 0.035, "mean_absolute_difference_as_percent_of_the_mean_size": 9.4, "mean_absolute_difference_in_changes_between_members_as_percent_of_their_mean_size": 9.4}, "r²SCAN-D4 against ωB97M-V": {"on_each_member's_sign": {"agree": 1, "disagree": 0, "too_close_to_tell": 1}, "on_each_pair's_order": {"agree": 1, "disagree": 0}, "mean_difference": 0.055, "mean_absolute_difference_as_percent_of_the_mean_size": 15.7, "mean_absolute_difference_in_changes_between_members_as_percent_of_their_mean_size": 15.7}, "B2GP-PLYP-D3(BJ) against ωB97M-V": {"on_each_member's_sign": {"agree": 1, "disagree": 0, "too_close_to_tell": 1}, "on_each_pair's_order": {"agree": 1, "disagree": 0}, "mean_difference": -0.04, "mean_absolute_difference_as_percent_of_the_mean_size": 5.0, "mean_absolute_difference_in_changes_between_members_as_percent_of_their_mean_size": 1.3}, "CCSD(T) against ωB97M-V": {"on_each_member's_sign": {"agree": 1, "disagree": 0, "too_close_to_tell": 1}, "on_each_pair's_order": {"agree": 1, "disagree": 0}, "mean_difference": 0.005, "mean_absolute_difference_as_percent_of_the_mean_size": 4.4, "mean_absolute_difference_in_changes_between_members_as_percent_of_their_mean_size": 4.4}}}, {"quantity": "the threshold at 0 K of dissociative ionisation, in eV", "methods_and_checks": ["A threshold is the least energy that an electron has to bring for the parts at rest, with no barrier or resonance calculated, and a negative one means that the step gives out energy. Single points in PySCF, in a triple-zeta basis with diffuse functions (quadruple zeta for CCSD(T)), on ωB97X-D3(BJ) structures, with a shared spin–orbit shift and, unless the value is vertical, zero-point energy. A member may never have been made. Each ion has the lowest form that any start reached. Other isomers weren't searched for, and may lie lower. The check that follows covers only the members that are marked as within it. On 16 measured thresholds of dissociative ionisation (of halomethanes, three hydrides and three carbonyls), ωB97M-V is off by a mean of 0.25 eV (2.1%), which passes the limit of 3% that was set beforehand, as do its trends."], "members": [{"member": "e⁻ + InClI → InI⁺ + Cl + 2 e⁻", "ωB97M-V": 10.8, "PBE0-D3(BJ)": 10.79, "r²SCAN-D4": 10.93, "B2GP-PLYP-D3(BJ)": 10.67, "CCSD(T)": 10.72}, {"member": "e⁻ + InClI2 → InI2⁺ + Cl + 2 e⁻", "ωB97M-V": 11.03, "PBE0-D3(BJ)": 10.94, "r²SCAN-D4": 11.04, "B2GP-PLYP-D3(BJ)": 10.86, "CCSD(T)": 10.98}], "agreement": {"margin": 0.05, "all methods": {"on_each_member's_sign": {"agree": 2, "disagree": 0}, "on_each_pair's_order": {"agree": 1, "disagree": 0}}, "PBE0-D3(BJ) against ωB97M-V": {"on_each_member's_sign": {"agree": 2, "disagree": 0}, "on_each_pair's_order": {"agree": 1, "disagree": 0}, "mean_difference": -0.05, "mean_absolute_difference_as_percent_of_the_mean_size": 0.5, "mean_absolute_difference_in_changes_between_members_as_percent_of_their_mean_size": 34.8}, "r²SCAN-D4 against ωB97M-V": {"on_each_member's_sign": {"agree": 2, "disagree": 0}, "on_each_pair's_order": {"agree": 1, "disagree": 0}, "mean_difference": 0.07, "mean_absolute_difference_as_percent_of_the_mean_size": 0.6, "mean_absolute_difference_in_changes_between_members_as_percent_of_their_mean_size": 52.2}, "B2GP-PLYP-D3(BJ) against ωB97M-V": {"on_each_member's_sign": {"agree": 2, "disagree": 0}, "on_each_pair's_order": {"agree": 1, "disagree": 0}, "mean_difference": -0.15, "mean_absolute_difference_as_percent_of_the_mean_size": 1.4, "mean_absolute_difference_in_changes_between_members_as_percent_of_their_mean_size": 17.4}, "CCSD(T) against ωB97M-V": {"on_each_member's_sign": {"agree": 2, "disagree": 0}, "on_each_pair's_order": {"agree": 1, "disagree": 0}, "mean_difference": -0.065, "mean_absolute_difference_as_percent_of_the_mean_size": 0.6, "mean_absolute_difference_in_changes_between_members_as_percent_of_their_mean_size": 13.0}}}, {"quantity": "the threshold at 0 K of dissociative attachment, with the electron on what remains, in eV", "methods_and_checks": ["A threshold is the least energy that an electron has to bring for the parts at rest, with no barrier or resonance calculated, and a negative one means that the step gives out energy. Single points in PySCF, in a triple-zeta basis with diffuse functions (quadruple zeta for CCSD(T)), on ωB97X-D3(BJ) structures, with a shared spin–orbit shift and, unless the value is vertical, zero-point energy. A member may never have been made. Each ion has the lowest form that any start reached. Other isomers weren't searched for, and may lie lower. Thresholds of attachment aren't checked against measurements."], "members": [{"member": "e⁻ + InClI → InI⁻ + Cl", "ωB97M-V": 1.37, "PBE0-D3(BJ)": 1.36, "r²SCAN-D4": 1.44, "B2GP-PLYP-D3(BJ)": 1.3, "CCSD(T)": 1.27}, {"member": "e⁻ + InClI2 → InI2⁻ + Cl", "ωB97M-V": 0.35, "PBE0-D3(BJ)": 0.34, "r²SCAN-D4": 0.38, "B2GP-PLYP-D3(BJ)": 0.26, "CCSD(T)": 0.29}], "agreement": {"margin": 0.05, "all methods": {"on_each_member's_sign": {"agree": 2, "disagree": 0}, "on_each_pair's_order": {"agree": 1, "disagree": 0}}, "PBE0-D3(BJ) against ωB97M-V": {"on_each_member's_sign": {"agree": 2, "disagree": 0}, "on_each_pair's_order": {"agree": 1, "disagree": 0}, "mean_difference": -0.01, "mean_absolute_difference_as_percent_of_the_mean_size": 1.2, "mean_absolute_difference_in_changes_between_members_as_percent_of_their_mean_size": 0.0}, "r²SCAN-D4 against ωB97M-V": {"on_each_member's_sign": {"agree": 2, "disagree": 0}, "on_each_pair's_order": {"agree": 1, "disagree": 0}, "mean_difference": 0.05, "mean_absolute_difference_as_percent_of_the_mean_size": 5.8, "mean_absolute_difference_in_changes_between_members_as_percent_of_their_mean_size": 3.9}, "B2GP-PLYP-D3(BJ) against ωB97M-V": {"on_each_member's_sign": {"agree": 2, "disagree": 0}, "on_each_pair's_order": {"agree": 1, "disagree": 0}, "mean_difference": -0.08, "mean_absolute_difference_as_percent_of_the_mean_size": 9.3, "mean_absolute_difference_in_changes_between_members_as_percent_of_their_mean_size": 2.0}, "CCSD(T) against ωB97M-V": {"on_each_member's_sign": {"agree": 2, "disagree": 0}, "on_each_pair's_order": {"agree": 1, "disagree": 0}, "mean_difference": -0.08, "mean_absolute_difference_as_percent_of_the_mean_size": 9.3, "mean_absolute_difference_in_changes_between_members_as_percent_of_their_mean_size": 3.9}}}]}